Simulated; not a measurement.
{"formula": "Sc3Ni7B2", "space_group": "P6_3/mmc", "property": "electric field gradients and quadrupole couplings", "method": {"name": "r²SCAN", "program": "our DFT code", "known_error": "In our tests on 74 crystals, 83 quadrupole couplings of various elements lay typically 10% from the measured ones, and within 25% four times in five, though small ones can be far off."}, "notes": ["The gradients are for atoms at rest. Vzz is the tensor's principal value of largest size. A coupling is the size of eQVzz/h, for the isotope's tabulated quadrupole moment Q (Stone, IAEA, INDC(NDS)-0833, 2021). A site's number counts its element's sites in the structure's order."], "caution": "Some of these results are doubtful; see the notes after them.", "structure": {"cell": {"a": 4.886, "c": 13.823}, "sites": [["Sc", "2c", "1/3", "2/3", 0.25], ["Sc", "4f", "1/3", "2/3", 0.0329], ["Ni", "2a", 0, 0, 0], ["Ni", "12k", 0.1661, 0.3322, 0.6462], ["B", "2b", 0, 0, 0.25], ["B", "2d", "1/3", "2/3", 0.75]], "relaxed_in": "r²SCAN", "starting_structure": "a guess, made by putting other elements into another crystal's structure, and relaxing or resizing it with learned potentials"}, "values": {"sites": {"Sc1": {"Vzz_1e21_V_per_m2": 2.28, "asymmetry": 0.0, "isotope": "45Sc", "quadrupole_coupling_size_MHz": 12.1, "highest_NQR_line_MHz": 2.6}, "Sc2": {"Vzz_1e21_V_per_m2": -0.37, "asymmetry": 0.0, "isotope": "45Sc", "quadrupole_coupling_size_MHz": 1.95, "highest_NQR_line_MHz": 0.417}, "Ni1": {"Vzz_1e21_V_per_m2": -3.2, "asymmetry": 0.0, "isotope": "61Ni", "quadrupole_coupling_size_MHz": 12.5, "highest_NQR_line_MHz": 6.26}, "Ni2": {"Vzz_1e21_V_per_m2": -2.39, "asymmetry": 0.28, "isotope": "61Ni", "quadrupole_coupling_size_MHz": 9.36, "highest_NQR_line_MHz": 4.74}, "B1": {"Vzz_1e21_V_per_m2": -0.46, "asymmetry": 0.0, "Vzz_axis": "along c", "isotope": "11B", "quadrupole_coupling_size_MHz": 0.451, "highest_NQR_line_MHz": 0.226}, "B2": {"Vzz_1e21_V_per_m2": -0.57, "asymmetry": 0.0, "Vzz_axis": "along c", "isotope": "11B", "quadrupole_coupling_size_MHz": 0.563, "highest_NQR_line_MHz": 0.281}}}, "ground_state": {"method": "r²SCAN", "program": "our DFT code", "energy_above_hull_meV_per_atom": 0, "magnetic_order": "none"}, "notes_on_the_results": {"notes": ["By Löwdin's projections, B1's p orbital along the axis of Vzz holds 0.99 electrons, and the two across it 0.94 each on average; B2's p orbital along the axis of Vzz holds 1.03 electrons, and the two across it 0.94 each on average. These counts move charge from anions to cations, so they compare only between sites with like neighbours, and to about 0.03 electron. In our tests an imbalance of under 0.2 electron followed the gradient poorly.", "The gradient at Ni1 and Ni2 is less sure than the known error says. In our repeats of gradients over 0.3 × 10²¹ V/m² that passed our other checks, our DFT code's and VASP's sizes differed by over a quarter at 17 of 48 sites of Ni and 12 of 44 of Ir, against 4% of all others.", "At Sc1, Sc2, Ni1 and Ni2, a coarser mesh of k-points may change the gradient by up to a quarter, or by 0.04 × 10²¹ V/m² where it is small."]}, "run_times": {"this_property": ["Our DFT code, r²SCAN single point with electric field gradients, 2 runs (24 atoms): 19 s (845 k-points) and 20 s (400 k-points) on 16 vCPUs.", "Our DFT code, r²SCAN single point (24 atoms, 400 k-points): 14 s on 16 vCPUs (AMD EPYC).", "Together these used 14 vCPU-minutes."]}}